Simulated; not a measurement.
{"formula": "Li2Fe(CO3)2", "space_group": "P2_1/c", "property": "magnetic ground state among collinear orders", "method": {"name": "r²SCAN+U (U = 2.5 eV on Fe)", "program": "dft", "known_error": "On oxides and halides with a U in our tests, it told rightly whether a magnet has a net moment or is an antiferromagnet in 158 of 184, missed measured ordered moments by 0.3 μB on average, and gave an order to 10 of 11 that really have none. Its competing phases and elements may have used any of our builds. Put on one zero, their energies agreed within 0.13 meV per atom in nine of ten, but about one magnetic run in fifty ended in another state."}, "notes": ["The moments are spins alone, and a site's is that within a sphere whose radius is about 0.4 of its atom's shortest bond.", "In our tests on oxides, the gap in r²SCAN with a U missed measured ones by 0.5 eV on average, and was about as often too wide as too narrow."], "caution": "Some of these results are doubtful; see the notes after them.", "structure": {"cell": {"a": 5.179, "b": 7.484, "c": 7.904, "beta": 111.93}, "sites": [["Li", "4e", 0.435, 0.1415, 0.8473], ["Fe", "2a", 0, 0, 0], ["C", "4e", 0.1315, 0.713, 0.2856], ["O", "4e", 0.1143, 0.218, 0.2135], ["O", "4e", 0.2194, 0.6778, 0.6946], ["O", "4e", 0.2995, 0.592, 0.3845]], "relaxed_in": "r²SCAN+U (U = 2.5 eV on Fe)", "starting_structure": "a calculated one from the Alexandria database"}, "values": {"magnetic_order": "antiferromagnetic", "kind_of_order_is_decided_in_this_method": true, "net_moment_μB_per_formula_unit": 0.0, "site_moments_μB": {"Fe": [3.44, -3.44]}, "list_of_orders": [{"order": "the ground state's order (spins opposed in none of the Fe–Fe pairs at 5.18 Å, all at 5.44 Å and none at 7.48 Å)", "energy_meV_per_magnetic_atom": -2.4}, {"order": "spins opposed in all of the Fe–Fe pairs at 5.18 Å, all at 5.44 Å and none at 7.48 Å", "energy_meV_per_magnetic_atom": -2.0}, {"order": "spins opposed in none of the Fe–Fe pairs at 5.18 Å, half at 5.44 Å and all at 7.48 Å", "energy_meV_per_magnetic_atom": -1.2}, {"order": "spins opposed in none of the Fe–Fe pairs at 5.18 Å, half at 5.44 Å and none at 7.48 Å", "energy_meV_per_magnetic_atom": -1.2}, {"order": "parallel spins", "energy_meV_per_magnetic_atom": 0}]}, "ground_state": {"method": "r²SCAN+U", "program": "dft", "energy_above_hull_meV_per_atom": 53}, "notes_on_the_results": {"notes": ["By their coarse meshes of k-points, the list's energies can be several meV off.", "Spins are parallel out to 5.18 Å, and opposed in all of the Fe–Fe pairs at 5.44 Å and in all at 6.42 Å. The spins form alternating (010) layers, 3.7 Å apart.", "This is the lowest state found from nine collinear starts. The list's distances and energies, per Fe, are from rougher runs with fewer k-points, on the structure relaxed from parallel spins. With the full k-points, and relaxed only where that promised a gain, this state lies 2.4 meV per Fe below parallel spins. Relaxing this order promised next to no gain, so its structure is the one to which the parallel start relaxed. The list leaves out further states, from −0.9 up.", "The electrons with a U may settle in several states, and this is the lowest that a search found in this cell."]}}